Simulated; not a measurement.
{"subject": "4H-SiC with Te on 1.56% of the Si sites (7.6×10²⁰ cm⁻³)", "series": ["Dopants on 1.56% of the Si sites of 4H-SiC (7.6×10²⁰ cm⁻³)", "Te on Si in 4H-SiC"], "host": {"name": "4H-SiC", "space_group": "P6_3mc", "conventional_vectors_ang": {"a": [1.539, -2.665, 0.0], "b": [-3.078, 0.0, 0.0], "c": [0.0, 0.0, -10.077]}, "about": "Its lattice was relaxed beforehand in our DFT code, with r²SCAN.", "conduction_edge_at": "M", "valence_edge_at": "Γ"}, "cell": {"about": "One neutral dopant in a periodic cell with the undoped lattice, so the dopants form an ordered array, all of them substitutional, with no pairs, clusters or compensating defects. It doesn't show whether so much can be dissolved, or how much of it would be active in a real sample. In particular, one neutral dopant can't form a negative DX centre by taking another's electron.", "formula": "Si63C64Te", "nearest_dopants_apart_ang": 10.1, "vectors_ang": [[0.0, 0.0, 10.077], [12.311, 0.0, 0.0], [-6.156, 10.662, 0.0]]}, "structure": {"method": "r²SCAN in VASP 6.6.1 (our patched build), on a k-mesh of 3×3×3, through Γ, with our own optimiser. PBEsol first relaxed 12 starts with no symmetry in a cell of 72 atoms: the dopant on each of the 2 distinct sites, and on the best one or two, with its neighbours moved out or in, with a bond broken in either of two ways, and shaken. r²SCAN then relaxed the lowest few there, each with the symmetry that it nearly had, and the best once more with no symmetry and a bond stretched. The lowest, and up to three others that might be lower at this concentration, were then relaxed in this cell. A form with less symmetry is taken only if it's lower by about 0.03 eV. In r²SCAN, a dopant whose valence differs from the replaced atom's began with a moment, and unless one is given lost it, or was lower without it. A hybrid's own relaxation, which wasn't run, might trap a carrier that this leaves free.", "known_error": "The search can miss a lower form for a dopant with two or more spare electrons. ", "site": "Si 2b, beside 4 C (hexagonal)", "point_group": "3m", "keeps_the_site's_symmetry": true, "dopant's_move_ang": 0.36, "bonds_ang": ["C 2.088", "C 2.088", "C 2.088", "C 2.276"], "the_replaced_atom's_bonds_ang": ["C 1.886", "C 1.886", "C 1.886", "C 1.895"], "atoms_near_the_dopant_ang": ["Te 0.000 0.000 0.000", "C 1.793 1.035 -0.275", "C -1.793 1.035 -0.275", "C 0.000 -2.070 -0.275", "C 0.000 0.000 2.276", "Si 1.548 0.894 -2.173", "Si -1.548 0.894 -2.173", "Si 0.000 -1.788 -2.173", "Si -1.582 2.733 0.388", "Si 3.158 0.004 0.388", "Si 1.582 2.733 0.388", "Si 1.575 -2.737 0.388", "Si -3.158 0.004 0.388", "Si -1.575 -2.737 0.388", "C 1.553 -0.897 -2.776", "C 0.000 1.793 -2.776", "C -1.553 -0.897 -2.776", "Si 1.548 0.894 2.879", "Si -1.548 0.894 2.879", "Si 0.000 -1.787 2.879", "C 0.000 3.551 -0.258", "C 3.075 -1.775 -0.258", "C -3.075 -1.775 -0.258", "C -1.541 2.677 2.269", "C 1.548 -2.672 2.269", "C 3.088 -0.004 2.269", "C 1.540 2.677 2.269", "C -3.088 -0.004 2.269", "C -1.548 -2.672 2.269", "Si 0.000 3.560 -2.153", "Si 3.083 -1.780 -2.153", "Si -3.083 -1.780 -2.153"], "other_forms": [{"energy_over_it_eV": 0.01, "site": "Si 2a, beside 4 C (quasi-cubic)", "point_group": "m", "keeps_the_site's_symmetry": false, "dopant's_move_ang": 0.36, "bonds_ang": ["C 2.101", "C 2.103", "C 2.103", "C 2.230"]}], "notes": ["Another site or form lies close, and the other methods might prefer it."]}, "lattice_strain": {"method": "r²SCAN in VASP 6.6.1 (our patched build): the doped cell's stress, less the undoped cell's and corrected for the plane waves' cutoff and the forces left on its atoms, over the host's stiffness. This is the strain that would free the cell, to first order, averaged over the dopant's orientations. It includes the free carriers' own effect. The bands below are at the undoped lattice, and the gap's further change is the undoped host's under this strain, in r²SCAN.", "known_error": "Against measured lattices, for 17 dopants in Si, Ge, diamond, GaAs, GaSb and two oxides, the median error in the strain over the dopants' density was 0.25 Å³, or 9%, with every sign right, which passed our check. In those oxides, Nb's in SrTiO₃ was 1% too large, and Sn's in In₂O₃ 37% too small. It has no layered host.", "mean_linear_strain_percent": 0.282, "by_axis_percent": {"across c": 0.392, "along c": 0.063}, "linear_strain_over_the_dopants'_density_ang3": 3.74, "gap's_further_change_eV": 0.016}, "bands": {"method": "Each method is a self-consistent run in VASP 6.6.1 (our patched build) on the structure above, with a Gaussian smearing of 0.08 eV and no spin–orbit coupling. Our own script unfolds its orbitals by projecting them on the host's Bloch states. A doped cell's band edge is where most of the weight of the host's edge state has gone, so the dopant's own states may lie in the gap beyond it. Where the dopant splits degenerate states, an edge or valley is the mean of those that fold onto one k-point of the cell. Changes are from the same cell with no dopant, and an edge's own shift is against the mean potential at the cores of the host's atoms beyond the dopant's neighbours. A share on an atom is that of the weight within all the atoms' spheres. Carriers count as free where over half of their orbital (or 35%, if that gives a whole number of them) lies on the host's few states nearest the edge, or nearly all on its nearest dozen, and the edge itself holds some. Two filled orbitals that share one such state evenly count as one. The plane waves reach 430 eV, with the PAW files C_GW, Si_GW and Te_GW. Levels are from the doped cell's valence edge, and their ranges are over the k-points that were run. The dopant's own are the states with over a quarter of their weight on it, within the energies that were looked at.", "known_error": "Which of a dopant's carriers are bound, and its own levels, weren't checked against measurements, and one dopant in a cell can't be a mixture of charge states. Mo on 6.25% of In₂O₃'s In sites has no free electrons here in HSE06, though measured Mo-doped films have 2 to 5×10²⁰ cm⁻³. In our tests on F in ZnO and Al in Si, a cutoff of 620 eV with finer grids moved the meta-GGAs' change of gap, Fermi level and mass by at most 1%. For Al in 54 atoms of Si, a finer k-mesh moved HSE06's by 3%, 1% and under 1%. The array's shape matters. For 147 dopants in two shapes of cell, scaled to one concentration, r²SCAN's change of gap differed by a median of 0.012 eV (28% of it), and for one in ten by over 0.04 eV, or more than its own size.", "HSE06, a screened hybrid": {"k_mesh": "2×2×2, shifted off Γ", "spin": "It was run without spin.", "outcome": "It gives no free carriers.", "undoped_gap_eV": 3.136, "gap_change_eV": 0.01, "conduction_edge": {"shift_eV": -0.02, "weight_kept_percent": 84, "on_the_dopant_percent": 3.4, "split_between": [{"shift_eV": -1.393, "weight_percent": 8}, {"shift_eV": -0.037, "weight_percent": 65}, {"shift_eV": 0.038, "weight_percent": 19}]}, "valence_edge": {"shift_eV": -0.03, "weight_kept_percent": 99, "on_the_dopant_percent": 0.6}, "gap_between_the_cell's_filled_and_empty_bands_at_the_k_points_run_eV": 1.013, "conduction_band_at_the_level_that_one_electron_for_each_dopant_would_reach": {"slope_over_the_undoped_band's": 0.97, "at_each_pair_of_k_points": [1.0, 0.95], "with_only_the_seven_nearest_put_down_to_the_array": 0.95, "with_the_array's_own_slowing": 0.99, "weight_kept_percent": 79, "on_the_dopant_percent": 4.7, "mostly_in_its_shell": "d", "on_the_replaced_atom_when_undoped_percent": 1.1}, "impurity_bands_in_the_gap": [{"range_at_its_few_k_points_eV": [1.77, 2.12], "on_the_dopant_percent": 34, "on_its_neighbours_percent": 33, "can_hold_electrons": 2}], "dopant's_own_levels": [{"shell": "p", "range_at_its_few_k_points_eV": [2.12, 2.12], "on_the_dopant_percent": 34}], "energies_looked_at_eV": [-0.9, 6.6], "notes": ["The cell's own gap is narrower than that between these edges, since other states lie between them.", "Its k-mesh is too coarse to give a wide band's mean level or filling, and may part one such band into several entries."]}, "r²SCAN, a meta-GGA": {"k_mesh": "4×4×4, shifted off Γ", "spin": "It was run without spin.", "outcome": "It gives no free carriers.", "undoped_gap_eV": 2.605, "gap_change_eV": 0.01, "conduction_edge": {"shift_eV": -0.02, "weight_kept_percent": 84, "on_the_dopant_percent": 3.6, "split_between": [{"shift_eV": -1.063, "weight_percent": 9}, {"shift_eV": -0.038, "weight_percent": 65}, {"shift_eV": 0.046, "weight_percent": 19}]}, "valence_edge": {"shift_eV": -0.029, "weight_kept_percent": 99, "on_the_dopant_percent": 0.5}, "gap_between_the_cell's_filled_and_empty_bands_at_the_k_points_run_eV": 0.653, "conduction_band_at_the_level_that_one_electron_for_each_dopant_would_reach": {"slope_over_the_undoped_band's": 0.96, "at_each_pair_of_k_points": [0.99, 0.94], "with_only_the_seven_nearest_put_down_to_the_array": 0.94, "with_the_array's_own_slowing": 0.99, "weight_kept_percent": 77, "on_the_dopant_percent": 5.4, "mostly_in_its_shell": "d", "on_the_replaced_atom_when_undoped_percent": 1.2}, "impurity_bands_in_the_gap": [{"mean_eV": 1.85, "range_eV": [1.57, 1.94], "filled_percent": 100, "on_the_dopant_percent": 33, "on_its_neighbours_percent": 33, "can_hold_electrons": 2}], "dopant's_own_levels": [{"shell": "p", "lies": "in the gap", "mean_eV": 1.85, "range_eV": [1.59, 1.94], "filled_percent": 100, "on_the_dopant_percent": 33}], "energies_looked_at_eV": [-1.2, 6.1], "notes": ["The cell's own gap is narrower than that between these edges, since other states lie between them."]}, "TASK, a meta-GGA made for band gaps": {"k_mesh": "4×4×4, shifted off Γ", "spin": "It was run without spin.", "outcome": "It gives no free carriers.", "undoped_gap_eV": 2.955, "gap_change_eV": 0.017, "conduction_edge": {"shift_eV": -0.012, "weight_kept_percent": 85, "on_the_dopant_percent": 3.4, "split_between": [{"shift_eV": -1.267, "weight_percent": 9}, {"shift_eV": -0.037, "weight_percent": 66}, {"shift_eV": 0.076, "weight_percent": 19}]}, "valence_edge": {"shift_eV": -0.028, "weight_kept_percent": 99, "on_the_dopant_percent": 0.5}, "gap_between_the_cell's_filled_and_empty_bands_at_the_k_points_run_eV": 0.859, "conduction_band_at_the_level_that_one_electron_for_each_dopant_would_reach": {"slope_over_the_undoped_band's": 0.93, "at_each_pair_of_k_points": [0.94, 0.92], "with_only_the_seven_nearest_put_down_to_the_array": 0.91, "with_the_array's_own_slowing": 0.95, "weight_kept_percent": 76, "on_the_dopant_percent": 6.5, "mostly_in_its_shell": "p", "on_the_replaced_atom_when_undoped_percent": 1.1}, "impurity_bands_in_the_gap": [{"mean_eV": 2.0, "range_eV": [1.72, 2.09], "filled_percent": 100, "on_the_dopant_percent": 33, "on_its_neighbours_percent": 33, "can_hold_electrons": 2}], "dopant's_own_levels": [{"shell": "p", "lies": "in the gap", "mean_eV": 2.0, "range_eV": [1.73, 2.09], "filled_percent": 100, "on_the_dopant_percent": 33}], "energies_looked_at_eV": [-1.2, 6.5], "notes": ["The cell's own gap is narrower than that between these edges, since other states lie between them."]}, "LAK, a meta-GGA made for gaps and bonding": {"k_mesh": "4×4×4, shifted off Γ", "spin": "It was run without spin.", "outcome": "It gives no free carriers.", "undoped_gap_eV": 3.008, "gap_change_eV": 0.006, "conduction_edge": {"shift_eV": -0.022, "weight_kept_percent": 84, "on_the_dopant_percent": 3.8, "split_between": [{"shift_eV": -1.26, "weight_percent": 9}, {"shift_eV": -0.042, "weight_percent": 65}, {"shift_eV": 0.046, "weight_percent": 19}]}, "valence_edge": {"shift_eV": -0.028, "weight_kept_percent": 99, "on_the_dopant_percent": 0.5}, "gap_between_the_cell's_filled_and_empty_bands_at_the_k_points_run_eV": 0.889, "conduction_band_at_the_level_that_one_electron_for_each_dopant_would_reach": {"slope_over_the_undoped_band's": 0.94, "at_each_pair_of_k_points": [0.97, 0.92], "with_only_the_seven_nearest_put_down_to_the_array": 0.92, "with_the_array's_own_slowing": 0.96, "weight_kept_percent": 78, "on_the_dopant_percent": 6.6, "mostly_in_its_shell": "p", "on_the_replaced_atom_when_undoped_percent": 1.2}, "impurity_bands_in_the_gap": [{"mean_eV": 2.03, "range_eV": [1.78, 2.11], "filled_percent": 100, "on_the_dopant_percent": 33, "on_its_neighbours_percent": 32, "can_hold_electrons": 2}], "dopant's_own_levels": [{"shell": "p", "lies": "in the gap", "mean_eV": 2.03, "range_eV": [1.79, 2.11], "filled_percent": 100, "on_the_dopant_percent": 33}], "energies_looked_at_eV": [-1.2, 6.5], "notes": ["The cell's own gap is narrower than that between these edges, since other states lie between them."]}, "agreement": "The methods agree on the number of free carriers. At the undoped lattice the gap changes by no more than 0.01 eV in HSE06, r²SCAN and LAK, and widens in TASK."}, "run_times": ["PBEsol relaxation of a doped cell in VASP, 12 runs (72 atoms): 255 to 819 s each on 8 vCPUs (AMD EPYC, Intel Xeon).", "r²SCAN relaxation of a doped cell in VASP, 8 runs (72 to 128 atoms): 606 to 1,708 s each on 32 vCPUs (AMD EPYC, Intel Xeon).", "r²SCAN bands of the doped cell in VASP (128 atoms): 1,262 s on 32 vCPUs (AMD EPYC).", "r²SCAN stress of the doped cell in VASP (128 atoms): 929 s on 32 vCPUs (AMD EPYC).", "r²SCAN stress of the undoped cell in VASP (128 atoms): 677 s on 32 vCPUs (AMD EPYC).", "r²SCAN bands of the undoped cell in VASP (128 atoms): 882 s on 32 vCPUs (AMD EPYC).", "TASK bands of the doped cell in VASP (128 atoms): 1,396 s on 32 vCPUs (AMD EPYC).", "TASK bands of the undoped cell in VASP (128 atoms): 765 s on 32 vCPUs (AMD EPYC).", "LAK bands of the doped cell in VASP (128 atoms): 949 s on 32 vCPUs (AMD EPYC).", "LAK bands of the undoped cell in VASP (128 atoms): 744 s on 32 vCPUs (Intel Xeon).", "HSE06 bands of the doped cell in VASP (128 atoms): 6,139 s on 32 vCPUs (Intel Xeon).", "HSE06 bands of the undoped cell in VASP (128 atoms): 5,577 s on 32 vCPUs (AMD EPYC)."]}